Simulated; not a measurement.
{"formula": "C7H3KN2O6", "space_group": "C2/c", "property": "relaxed structure and formation energy", "method": {"name": "r²SCAN+rVV10", "program": "dft", "known_error": "On molecular and organic crystals with hydrogen in our tests, none with a Hubbard U, it put 14 formation energies 0.1 eV per atom below their measured enthalpies, and made volumes 5% too small, on average. Its competing phases and elements may have used one too. Put on one zero, their energies agreed within 0.13 meV per atom in nine of ten, but about one magnetic run in fifty ended in another state."}, "notes": ["A learned potential took the relaxation's first steps, and DFT finished it. No distortion of lower symmetry was looked for, except any that an order of spins or orbitals brings, so the crystal may be unstable against one.", "The hull is built from a list of measured and predicted phases of these elements, in the same method. Most of those were relaxed by a learned potential and then loosely by DFT, which in a few left the potential's cell as it was.", "An organic compound can lie far above the hull and still keep, since its bonds change only over high barriers.", "The groups are judged by their atoms' distances, and leave out bonds to metals.", "A label such as C1 counts that element's sites, in the structure's order.", "The formation energy is relative to bcc K, graphite, O₂ molecules, N₂ molecules and H₂ molecules.", "Our list of phases has no other structure of this formula, so none was compared.", "The gap in r²SCAN+rVV10 is typically 20 to 30% too narrow, by our tests."], "caution": "Some of these results are doubtful; see the notes after them.", "values": {"formation_energy_eV_per_atom": -0.427, "energy_above_hull_meV_per_atom": 507, "cohesive_energy_eV_per_atom": 5.09, "band_gap_eV": 1.99, "gap_is_direct": true, "least_direct_gap_eV": 1.99, "density_g_per_cm3": 1.92, "volume_Å3_per_atom": 11.36, "magnetic_order": "none", "covalent_groups_of_non_metals_per_formula_unit": {"C7H3N2O6": 1}, "dimensions_of_bonding": 3, "is_polar": false, "nearest_neighbours_Å": {"C–H": 1.08, "O–N": 1.22, "C–O": 1.25, "C–C": 1.39, "K–O": 2.61}, "neighbours": {"K": "8 O at 2.61 to 2.94 Å", "C1 and C4": "1 H at 1.08 Å and 2 C at 1.39 Å (C–C–C 116 to 119°)", "C2": "3 C (2 at 1.39 and 1 at 1.52 Å)", "C3": "2 O at 1.25 Å (127° apart) and 1 C at 1.52 Å", "C5": "2 C at 1.39 Å and 1 N at 1.46 Å", "O1": "1 C at 1.25 Å and 2 K at 2.61 and 2.77 Å", "O2 and O3": "1 N at 1.22 to 1.23 Å and 1 K at 2.89 to 2.94 Å", "N": "2 O at 1.22 and 1.23 Å (124° apart) and 1 C at 1.46 Å", "H1 and H2": "1 C at 1.08 Å"}, "shortest_distances_of_other_pairs_Å": {"K–C": 3.1, "K–N": 3.18, "K–K": 3.85}, "lowest_mixture_of_other_formulas": [{"formula": "C3H3O3N3", "space_group": "C2/c", "share_of_atoms": 0.421, "formation_energy_eV_per_atom": -0.711, "structure_is_from": "the Materials Project"}, {"formula": "KHCO3", "space_group": "P-1", "share_of_atoms": 0.316, "formation_energy_eV_per_atom": -1.664, "structure_is_from": "the Materials Project"}, {"formula": "C", "share_of_atoms": 0.184}, {"formula": "CO2", "space_group": "Pa-3", "share_of_atoms": 0.079, "formation_energy_eV_per_atom": -1.384, "structure_is_from": "the Materials Project"}], "energy_above_that_mixture_meV_per_atom": 507}, "measured": ["Measured at 298 K: a = 10.150 Å, b = 17.715 Å, c = 7.066 Å and β = 133.07° (Acta Crystallographica E, 2006; COD 2208249). The relaxed volume is 7.0% smaller. In the measured cell, the relaxed fractional coordinates put every atom but H within 0.13 Å of its measured place, and every H within 0.21 Å. A measured place of H is often rough, above all where it was found with X-rays, which hardly see H and put it too near the atom that it is bonded to.", "Measured: volume 12.21 Å³/atom (298 K, diffraction)."], "structure": {"cell": {"a": 9.814, "b": 17.765, "c": 7.04, "beta": 135.28}, "sites": [["K", "4e", 0, 0.0441, 0.25], ["C", "4e", 0, 0.6258, 0.25], ["C", "4e", 0, 0.7844, 0.25], ["C", "4e", 0, 0.8698, 0.25], ["C", "8f", 0.0584, 0.2549, 0.969], ["C", "8f", 0.061, 0.333, 0.9666], ["O", "8f", 0.0264, 0.0984, 0.9332], ["O", "8f", 0.1292, 0.4427, 0.1962], ["O", "8f", 0.2082, 0.3371, 0.4066], ["N", "8f", 0.137, 0.3739, 0.2058], ["H", "4e", 0, 0.5649, 0.25], ["H", "8f", 0.1038, 0.2246, 0.1397]], "relaxed_in": "r²SCAN+rVV10", "before_relaxation": {"source": "a measured one from the Crystallography Open Database", "space_group": "C2/c", "cell": {"a": 10.15, "b": 17.715, "c": 7.066, "beta": 133.07}, "sites": [["K", "4e", 0, 0.0455, 0.25], ["C", "4e", 0, 0.6243, 0.25], ["C", "4e", 0, 0.7828, 0.25], ["C", "4e", 0, 0.8686, 0.25], ["C", "8f", 0.0629, 0.2565, 0.9677], ["C", "8f", 0.0645, 0.3347, 0.9649], ["O", "8f", 0.0281, 0.0997, 0.9314], ["O", "8f", 0.1416, 0.4447, 0.1966], ["O", "8f", 0.2033, 0.3395, 0.3929], ["N", "8f", 0.1407, 0.3758, 0.2004], ["H", "4e", 0, 0.5718, 0.25], ["H", "8f", 0.1036, 0.2307, 0.114]]}}, "notes_on_the_results": {"notes": ["Its volume ends 7% smaller than in the measured structure from which it began.", "Without a learned potential's first steps, DFT ends in a similar structure, which isn't clearly lower.", "No moments survive from a start with parallel spins.", "The band gap is direct, at the zone-boundary point k = (0, 1, 0). Here k is in the reciprocal axes of the conventional cell."]}, "run_times": {"relaxation_and_ground_state": ["The learned potential PET-MAD, first guess at the structure, which DFT may not use (38 atoms): 29 s on 4 vCPUs (Intel Xeon).", "r²SCAN+rVV10 single point, 4 runs (38 atoms): from 12 s to 16 s (both of those: 105 k-points) on 16 vCPUs (AMD EPYC), summing to 56 s.", "r²SCAN+rVV10 relaxation, 4 runs (38 atoms): from 8 s (24 k-points, 2 steps) to 38 s (24 k-points, 18 steps) on 16 vCPUs (AMD EPYC), summing to 68 s.", "r²SCAN+rVV10 single point with band energies, 2 runs (38 atoms, 24 k-points): 10 s (bands at 6 k-points) and 16 s (bands at 69 k-points) on 16 vCPUs (AMD EPYC).", "Together these used 42 vCPU-minutes."]}}